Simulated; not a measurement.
{"material": "amorphous Er₀.₉Si₀.₁O₁.₁₃N₀.₂₈ on GaN", "family": "amorphous insulators on GaN and silicon carbide", "design": {"channel": "GaN", "host": "Er", "guest": "Si", "share": 0.1, "nitrogen": 0.2}, "what": "one cell of amorphous Er₀.₉Si₀.₁O₁.₁₃N₀.₂₈", "formula": "Er38N12O47Si4", "method": "Quenched from the melt with the learned potential PET-MAD, which also gave the vibrations, and relaxed with its cell in r²SCAN (our DFT code). The gap with vibrations is from one snapshot, so its difference from the gap at rest is noisy. A gap is at Γ. It passes over one filled level for every 20 anions, and up to as many empty ones that are spread over fewer than ten atoms. The optical permittivity is from r²SCAN in VASP.", "check_against_measurements": {"summary": "Barriers for holes were compared with 18 photoemission values from three groups, mostly of simple oxides on GaN. A change of insulator within one group's values was 0.63 eV off, against 1.03 eV for predicting no change, but among the metal oxides alone it was hardly better than predicting no change. Barriers for electrons failed the same check (1.6 eV off, no better than no change), and oxynitrides, the interface's own dipole and the other properties are unchecked.", "properties": {"barrier for holes": {"bar": "missed, with an error in a change of 0.63 eV, where 0.5 was allowed and predicting no change gives 1.03", "least_change_taken_as_resolved": "0.65 eV"}}, "failed": {"barrier for electrons": "an error in a change of 1.63 eV, against a bar of 0.50 and 1.60 for predicting no change"}}, "known_limit": "Against 12 measured cases on GaN and SiC, ten of this method's conduction edges were within about 0.8 eV, as often high as low. MgO's was about 3 eV too low, and that of an oxide of Al and Ti 1.5 eV too high. So a change in the barrier for electrons between insulators was no better than predicting none. Where our DFT code holds a lanthanide's 4f shell in the core, it uses pslibrary's PAW files with an added f projector. That projector was set by agreement with VASP, so a repeat in VASP isn't wholly independent.", "caveats": ["The learned potential treated Er as Y. DFT has Er with its 4f shell in the core, so the edges leave out any 4f levels.", "By our own rule, a cell is partly crystallised if its cations' strongest Bragg peak is over half a perfect crystal's. Glassy ones have 0.15 to 0.4 of it, and some lie between.", "The hybrid's gaps of these glasses can miss those of real films by about 2 eV either way. Silica's is 9.9 eV against a measured 8.9 (Afanas'ev and Stesmans, 2000), and MgO's barriers on GaN are 2.3 eV for holes and 0.1 for electrons, against a measured 1.2 and 2.8 (Supardan and colleagues, 2019)."], "quench_ps": 14.7, "partly_crystallised": false, "density_g_cm3": 8.278, "optical_permittivity_zz": 4.093, "gap_ev": {"r2scan": 3.037, "hse06": 3.837, "dielectric_dependent_pbe0": 4.515, "dielectric_dependent_pbe0_with_vibrations": 4.221}, "cations": {"Er": {"anions_around": 5.737, "median_bond_angstrom": 2.251}, "Si": {"anions_around": 4.0, "median_bond_angstrom": 1.695}}, "largest_force_left_ev_angstrom": 0.03, "structure_from_learned_potential": {"lattice_angstrom": [[11.58, 0.0, 0.0], [0.0, 11.58, 0.0], [0.0, 0.0, 11.58]], "sites_fractional": [["Er", 0.3708, 0.2016, 0.9177], ["Er", 0.2709, 0.6513, 0.2382], ["Er", 0.6471, 0.2774, 0.3787], ["O", 0.0686, 0.4977, 0.9741], ["Er", 0.1172, 0.4076, 0.1545], ["O", 0.7909, 0.3683, 0.2896], ["O", 0.0235, 0.1625, 0.5757], ["Er", 0.0107, 0.5827, 0.7539], ["O", 0.4128, 0.3772, 0.8526], ["Si", 0.4811, 0.5527, 0.4234], ["O", 0.1012, 0.7143, 0.6522], ["Er", 0.4687, 0.7019, 0.001], ["O", 0.2626, 0.3262, 0.0504], ["N", 0.1908, 0.1995, 0.8227], ["N", 0.6214, 0.6514, 0.8893], ["Er", 0.4185, 0.4015, 0.1707], ["O", 0.1767, 0.9757, 0.4989], ["Er", 0.1224, 0.1652, 0.9937], ["Er", 0.0004, 0.6985, 0.3384], ["Er", 0.7093, 0.5367, 0.2039], ["Er", 0.5329, 0.821, 0.2687], ["Er", 0.2629, 0.7863, 0.7838], ["O", 0.0907, 0.7304, 0.8935], ["O", 0.0267, 0.0042, 0.0026], ["O", 0.7855, 0.1171, 0.3886], ["O", 0.956, 0.3895, 0.7621], ["O", 0.4817, 0.9335, 0.1146], ["Er", 0.997, 0.8945, 0.8625], ["Er", 0.7691, 0.6846, 0.5092], ["O", 0.3508, 0.7205, 0.6216], ["Er", 0.2525, 0.3565, 0.4245], ["Er", 0.5862, 0.4448, 0.8965], ["Er", 0.8968, 0.2169, 0.2231], ["O", 0.1819, 0.4938, 0.7347], ["Si", 0.6061, 0.2459, 0.1078], ["N", 0.0062, 0.0563, 0.2651], ["Er", 0.8883, 0.3971, 0.9412], ["Er", 0.5173, 0.0514, 0.5655], ["O", 0.2678, 0.1921, 0.3313], ["Er", 0.2663, 0.4886, 0.9083], ["O", 0.5371, 0.467, 0.3212], ["N", 0.3849, 0.481, 0.5104], ["Er", 0.439, 0.337, 0.6484], ["O", 0.5815, 0.4657, 0.7014], ["O", 0.84, 0.7698, 0.9033], ["O", 0.5933, 0.6048, 0.4921], ["O", 0.8411, 0.5914, 0.3462], ["Er", 0.2223, 0.5917, 0.5626], ["Er", 0.5194, 0.6458, 0.6885], ["O", 0.5374, 0.2342, 0.5227], ["O", 0.1428, 0.9327, 0.7498], ["N", 0.7284, 0.3241, 0.8488], ["Si", 0.7655, 0.6449, 0.9194], ["Si", 0.3442, 0.9228, 0.0602], ["Er", 0.7716, 0.4238, 0.6857], ["O", 0.6959, 0.9029, 0.2216], ["O", 0.3764, 0.9507, 0.6385], ["Er", 0.838, 0.1265, 0.5677], ["Er", 0.9195, 0.4264, 0.4316], ["N", 0.5245, 0.2316, 0.2301], ["O", 0.3758, 0.6363, 0.842], ["O", 0.2694, 0.2508, 0.5838], ["O", 0.9743, 0.8069, 0.1893], ["N", 0.2869, 0.8229, 0.1546], ["O", 0.2708, 0.4556, 0.2673], ["O", 0.3668, 0.8642, 0.9319], ["O", 0.7081, 0.9969, 0.9017], ["Er", 0.1072, 0.3143, 0.6841], ["N", 0.8161, 0.5705, 0.0407], ["Er", 0.3967, 0.0892, 0.2516], ["Er", 0.9926, 0.6616, 0.0475], ["O", 0.9026, 0.9389, 0.7012], ["Er", 0.6533, 0.0098, 0.0721], ["N", 0.5476, 0.172, 0.9961], ["Er", 0.3248, 0.8518, 0.4793], ["O", 0.3618, 0.5589, 0.0715], ["O", 0.0855, 0.5908, 0.1993], ["O", 0.6851, 0.049, 0.6598], ["Er", 0.0367, 0.875, 0.5814], ["O", 0.0395, 0.3162, 0.316], ["O", 0.6577, 0.7659, 0.643], ["Er", 0.109, 0.1286, 0.4048], ["O", 0.1034, 0.4415, 0.5108], ["O", 0.8285, 0.5635, 0.8184], ["O", 0.7328, 0.1813, 0.1287], ["N", 0.8985, 0.8243, 0.4529], ["Er", 0.1097, 0.9375, 0.156], ["O", 0.8806, 0.5555, 0.5853], ["N", 0.2776, 0.0538, 0.0699], ["Er", 0.243, 0.0765, 0.6756], ["O", 0.5786, 0.6704, 0.1611], ["O", 0.9866, 0.2843, 0.0675], ["Er", 0.6404, 0.1561, 0.8234], ["O", 0.8005, 0.3117, 0.5354], ["O", 0.1798, 0.7134, 0.4082], ["N", 0.4593, 0.9602, 0.3922], ["Er", 0.7349, 0.8825, 0.7592], ["O", 0.4584, 0.1593, 0.7453], ["O", 0.6087, 0.3904, 0.0873], ["Er", 0.8522, 0.9439, 0.3115], ["O", 0.4216, 0.6727, 0.3637]]}, "structure_after_r2scan": {"lattice_angstrom": [[11.246, 0.114, -0.319], [0.114, 11.319, 0.193], [-0.319, 0.193, 11.656]], "sites_fractional": [["Er", 0.3745, 0.2056, 0.9325], ["Er", 0.2588, 0.6539, 0.2409], ["Er", 0.6421, 0.2838, 0.3902], ["O", 0.0702, 0.4985, 0.9651], ["Er", 0.1282, 0.4078, 0.1497], ["O", 0.7926, 0.3612, 0.2926], ["O", 0.015, 0.174, 0.5674], ["Er", 0.0088, 0.5837, 0.7483], ["O", 0.4241, 0.379, 0.869], ["Si", 0.4836, 0.5494, 0.4354], ["O", 0.0968, 0.7161, 0.6453], ["Er", 0.4636, 0.7031, 0.9941], ["O", 0.2604, 0.3261, 0.042], ["N", 0.193, 0.1984, 0.8192], ["N", 0.6227, 0.671, 0.8827], ["Er", 0.4464, 0.4399, 0.1773], ["O", 0.1776, 0.9734, 0.4952], ["Er", 0.1274, 0.1709, 0.9852], ["Er", 0.9895, 0.7098, 0.3255], ["Er", 0.7258, 0.529, 0.1963], ["Er", 0.5207, 0.8086, 0.2604], ["Er", 0.2528, 0.7695, 0.7781], ["O", 0.0953, 0.7266, 0.8799], ["O", 0.0301, 0.0099, 0.9984], ["O", 0.7327, 0.0958, 0.4434], ["O", 0.9563, 0.3876, 0.7562], ["O", 0.4855, 0.8975, 0.0893], ["Er", 0.0147, 0.9038, 0.8556], ["Er", 0.7689, 0.6929, 0.5045], ["O", 0.349, 0.7248, 0.6175], ["Er", 0.2531, 0.3537, 0.4195], ["Er", 0.5967, 0.4484, 0.8972], ["Er", 0.9019, 0.2288, 0.2098], ["O", 0.1826, 0.4956, 0.73], ["Si", 0.6046, 0.2333, 0.1239], ["N", 0.9829, 0.0597, 0.2775], ["Er", 0.8959, 0.3997, 0.9299], ["Er", 0.5498, 0.0426, 0.5332], ["O", 0.2613, 0.1833, 0.3342], ["Er", 0.2667, 0.4854, 0.9089], ["O", 0.5495, 0.4631, 0.3433], ["N", 0.3813, 0.4782, 0.5127], ["Er", 0.4397, 0.3344, 0.6544], ["O", 0.5761, 0.4718, 0.709], ["O", 0.8569, 0.7694, 0.8979], ["O", 0.5954, 0.6039, 0.51], ["O", 0.8395, 0.5918, 0.3456], ["Er", 0.2185, 0.5927, 0.5578], ["Er", 0.5254, 0.658, 0.6898], ["O", 0.532, 0.2343, 0.5302], ["O", 0.1554, 0.9354, 0.7399], ["N", 0.7306, 0.3179, 0.8431], ["Si", 0.7699, 0.6501, 0.9139], ["Si", 0.3339, 0.9181, 0.0596], ["Er", 0.7653, 0.4295, 0.6808], ["O", 0.695, 0.8734, 0.229], ["O", 0.4062, 0.9616, 0.6129], ["Er", 0.8326, 0.1356, 0.5978], ["Er", 0.9198, 0.4256, 0.4333], ["N", 0.5147, 0.2448, 0.2352], ["O", 0.3829, 0.6305, 0.8393], ["O", 0.2691, 0.2484, 0.5842], ["O", 0.9837, 0.8049, 0.1662], ["N", 0.278, 0.8348, 0.169], ["O", 0.2844, 0.4539, 0.2644], ["O", 0.3318, 0.8538, 0.934], ["O", 0.7137, 0.9875, 0.9106], ["Er", 0.1103, 0.3138, 0.6786], ["N", 0.8213, 0.5676, 0.0352], ["Er", 0.389, 0.0978, 0.2454], ["Er", 0.0002, 0.665, 0.0365], ["O", 0.9049, 0.9491, 0.7002], ["Er", 0.6562, 0.9888, 0.0744], ["N", 0.5549, 0.155, 0.0112], ["Er", 0.3305, 0.8592, 0.4737], ["O", 0.3358, 0.5733, 0.0667], ["O", 0.0792, 0.5857, 0.1971], ["O", 0.6822, 0.0545, 0.6808], ["Er", 0.0358, 0.8838, 0.578], ["O", 0.0453, 0.3207, 0.3116], ["O", 0.6639, 0.7805, 0.6334], ["Er", 0.102, 0.1316, 0.4108], ["O", 0.1062, 0.4419, 0.5046], ["O", 0.8235, 0.5644, 0.8134], ["O", 0.7275, 0.1507, 0.169], ["N", 0.8968, 0.83, 0.4459], ["Er", 0.0955, 0.9495, 0.1645], ["O", 0.8803, 0.5586, 0.5858], ["N", 0.2849, 0.0609, 0.067], ["Er", 0.277, 0.0784, 0.6845], ["O", 0.5585, 0.625, 0.1552], ["O", 0.9909, 0.2863, 0.0628], ["Er", 0.6345, 0.1498, 0.8351], ["O", 0.7921, 0.3203, 0.5345], ["O", 0.1734, 0.7115, 0.4013], ["N", 0.4675, 0.954, 0.3709], ["Er", 0.7385, 0.8839, 0.7641], ["O", 0.4471, 0.1607, 0.7653], ["O", 0.6245, 0.3789, 0.0884], ["Er", 0.8174, 0.9698, 0.3338], ["O", 0.4228, 0.6678, 0.3609]]}, "run_times": ["r²SCAN and HSE06 on the channel's crystal in our DFT code (4 atoms): 11 s on 16 vCPUs (Intel Xeon).", "melt, quench and vibrations of the glass with PET-MAD, 6 runs (101 atoms): 1,414 to 2,026 s each on 4 vCPUs (AMD EPYC).", "r²SCAN relaxation of the glass in our DFT code, 6 runs (101 atoms): 133 to 715 s each on 16 vCPUs (AMD EPYC, Intel Xeon).", "levels of the glass in our DFT code, once with HSE06 and twice with dielectric-dependent PBE0, 6 runs (101 atoms): 257 to 422 s each on 16 vCPUs (AMD EPYC, Intel Xeon).", "melt and quench of the insulator on the channel with PET-MAD, 10 runs (282 atoms): 724 to 2,826 s each on 16 vCPUs (AMD EPYC, Intel Xeon).", "r²SCAN relaxation of the stack in our DFT code, 10 runs (372 atoms): 563 to 1,812 s each on 16 vCPUs (AMD EPYC, Intel Xeon)."]}